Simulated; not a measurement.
{"formula": "Cu2CdGeTe2Se2", "space_group": "C2", "property": "point defect", "of": {"defect": "Cu vacancy"}, "method": {"name": "r²SCAN+rVV10 supercell at one k-point, searched from several starting structures in PBEsol, corrected for its size, and set against HSE06's band edges", "program": "VASP 6.6.1, with our DFT code for the band edges and the permittivity, and pydefect 0.10.1 for the correction"}, "notes": ["The remaining notes are on the crystal's structure and ground state.", "The ground state's two gaps alone don't show whether spin–orbit coupling has inverted the bands.", "r²SCAN+rVV10 puts Cu's and Ag's filled d levels too high, so such a compound's gap is typically 0.6 to 1.1 eV too narrow, and can close."], "caution": "Some of these results are doubtful; see the notes after them.", "values": {"host_band_gap_eV": 0.79, "stable_charges": [0, -1], "transition_levels": [{"charges": "0/-1", "above_valence_band_eV": 0.04, "below_conduction_band_eV": 0.75, "kind": "shallow acceptor"}], "formation_energy_with_fermi_level_at_valence_band_top_eV": {"0": 0.43, "-1": 0.47}, "formation_energy_with_fermi_level_in_mid_gap_eV": 0.07, "growth_for_these_energies": {"favours_the_defect": "most", "chemical_potentials_from_elements_at_0_K_eV": {"Cu": -0.19}, "in_equilibrium_with": ["the phases into which the crystal would decompose, in its place", "solid CdSe from the Materials Project", "solid GeTe from Alexandria", "solid Cu₅Ge₂Se₇ (structure by analogy)", "solid Cu₃GeTe₄ (structure by analogy)", "solid Cd₂GeSe₄ (structure by analogy)"]}, "opposite_growth": {"chemical_potentials_from_elements_at_0_K_eV": {"Cu": -0.13}, "in_equilibrium_with": ["the phases into which the crystal would decompose, in its place", "elemental Ge", "solid GeTe from Alexandria", "solid Cu₃GeTe₄ (structure by analogy)"], "adds_to_formation_energy_eV": 0.06}}, "structure": {"cell": {"a": 12.835, "b": 5.953, "c": 5.943, "beta": 116.65}, "sites": [["Cu", "4c", 0.2498, 0, 0.2764], ["Cd", "2a", 0, 0.4912, 0], ["Ge", "2b", 0, 0.0285, 0.5], ["Te", "4c", 0.1401, 0.7749, 0.8708], ["Se", "4c", 0.1336, 0.2421, 0.3976]], "relaxed_in": "r²SCAN+rVV10", "starting_structure": "a calculated one from the Open Quantum Materials Database"}, "ground_state": {"method": "r²SCAN+rVV10", "program": "our DFT code", "energy_above_hull_meV_per_atom": 21, "magnetic_order": "none"}, "notes_on_the_results": {"notes": ["Charges from +1 to −1 were calculated, in a supercell of 48 atoms whose images lie 11.0 Å apart. There, at one mean-value k-point, away from Γ, VASP relaxed six defect structures with PBEsol, and then, with r²SCAN+rVV10, the best at each charge that the defect held. A relaxation stops, often at its first step in the second functional, once it is predicted to gain under 4 meV more in the first or 8 meV in the second, and that gain is counted. One that runs out of steps may have up to 50 meV left. The size correction (after Kumagai and Oba) uses a static permittivity of 12.5 to 13.6 by axis, from our DFT code's perturbation theory with r²SCAN. That functional gives this crystal a direct gap of only 0.20 eV, so the permittivity is a rough one, from a coarse k-mesh that avoids the points of high symmetry.", "Aligned by the mean electrostatic potential, HSE06's valence-band top lies 0.45 eV below r²SCAN+rVV10's, and its conduction-band bottom 0.15 eV above r²SCAN+rVV10's, whose gap is 0.19 eV with the supercell's settings. These values leave out spin–orbit coupling, which narrows the ground state's gap by 0.07 eV. Unless it is said below, a deep level stays put while those edges move, so its depth changes by that edge's shift.", "The level (0/−1) is shallow: no deeper state of its hole was found by a search that began in PBEsol, and a hydrogen-like model with a calculated band mass of 0.49 free-electron masses binds it by roughly 0.038 eV.", "At a charge of −1, its 2 nearest Se (at first 2.40 Å away) move about 0.1 Å inwards, and its 2 nearest Te (at first 2.56 Å away) move about 0.2 Å inwards.", "These energies put the crystal 21 meV per atom above its competing phases of other formulas, which is within the functional's error, so it is taken as level with them, which narrows the chemical potentials' range or fixes them.", "With the Fermi level less than 0.32 eV below the conduction-band bottom its energy is below zero, so it would form until it had pushed the Fermi level back."], "on_the_method": {"known_error": "This sort of defect wasn't checked systematically, but donors' levels deeper than 0.1 eV were 0.4 eV from measured ones on average, and anion vacancies' 0.6 eV; formation energies were 0.5 eV off for Schottky and Frenkel pairs, nearly all in halides, and a like calculation of neutral oxygen vacancies was 0.8 eV off."}}, "run_times": {"this_property": ["Our DFT code, r²SCAN single point, 2 runs (8 atoms): 12 s (48 k-points) and 20 s (200 k-points) on 4 vCPUs (AMD EPYC).", "Our DFT code, r²SCAN single point with band energies (8 atoms, 135 k-points, bands at 179 k-points): 12 s on 16 vCPUs (Intel Xeon).", "Our DFT code, r²SCAN single point with band energies (8 atoms, 135 k-points, bands at 5 k-points): 14 s on 4 vCPUs (AMD EPYC).", "Our DFT code, HSE06 single point with band energies, 2 runs (8 atoms, 75 k-points): 2.1 min (bands at 1 k-point) and 2.5 min (bands at 5 k-points) on 16 vCPUs (AMD EPYC).", "Our DFT code, HSE06 single point (8 atoms, 75 k-points): 99 s on 16 vCPUs (AMD EPYC).", "Our DFT code, r²SCAN single point with band energies (8 atoms, 5×5×5 k-mesh, bands at 4 k-points): 20 s on 4 vCPUs (AMD EPYC).", "Our DFT code, r²SCAN DFPT permittivity and Born charges with their ground state (8 atoms, 42 k-points): 3.2 min on 16 vCPUs (AMD EPYC).", "Our DFT code, r²SCAN DFPT Γ-point phonons with their ground state (8 atoms, 42 k-points): 15 min on 16 vCPUs (AMD EPYC).", "pydefect, finite-size charge corrections, 5 runs: 2 s each on 4 vCPUs (AMD EPYC), summing to 10 s.", "Its runs, timed or not, include those on the perfect crystal, and any on an element, but not those behind its hull of competing phases."]}}